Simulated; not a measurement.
{"formula": "NiRhCuAl", "space_group": "F-43m", "property": "Bader charges", "method": {"name": "r²SCAN, with Bader's analysis of the density", "program": "our DFT code", "known_error": "In our tests on over 100 crystals, our DFT code's and VASP's mean charges of an element differed by 0.01 e in the median, and by about 0.3 e at most, in perchlorates, where our DFT code's match a calculation with all the electrons."}, "notes": ["A Bader charge is not an oxidation state: in a salt it's usually smaller, and in an alloy it also counts how the atoms share the space.", "Our own script averages the atoms' charges, and gives any maximum of the density on a bond between two like atoms of a non-metal or metalloid to those atoms.", "Electrons between the atoms, as in an electride, count as an atom's unless the density has a maximum there."], "values": {"mean_charges_e": {"Ni": -0.54, "Rh": -1.48, "Cu": 0.07, "Al": 1.94}, "mean_basin_volumes_Å3": {"Ni": 13.3, "Rh": 19.1, "Cu": 10.7, "Al": 5.6}}, "structure": {"cell": {"a": 5.796}, "sites": [["Ni", "4a", 0, 0, 0], ["Rh", "4b", 0.5, 0.5, 0.5], ["Cu", "4c", 0.25, 0.25, 0.25], ["Al", "4d", 0.75, 0.75, 0.75]], "relaxed_in": "r²SCAN", "starting_structure": "a calculated one from the Alexandria database"}, "ground_state": {"method": "r²SCAN", "program": "our DFT code", "energy_above_hull_meV_per_atom": 97, "magnetic_order": "none"}, "run_times": {"this_property": ["Our DFT code, r²SCAN single point with Bader charges (4 atoms, 16×16×16 k-mesh): 16 s on 4 vCPUs (AMD EPYC)."]}}